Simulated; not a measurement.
{"material": "amorphous SiO₂/largely crystalline HfO₂ with an oxide layer of 75% Be and 25% Ta", "family": "dipole layers between amorphous silica and largely crystalline hafnia", "design": {"dopant": "Be", "codopant": "Ta", "share": 25}, "added_cations_1e14_per_cm2": {"Be": 5.44, "Ta": 1.81}, "method": "Learned potentials made this structure. NEP89 quenched the two films, and PET-MAD relaxed them, and then, with every mass set to 25 u, melted the middle of the stack at 5000 K, held it at 3200 K for 4.5 ps, cooled it to 1400 K in 9 ps and then to 100 K, and relaxed it. r²SCAN at 500 eV (PAW, Γ point, dipole correction) then relaxed it for up to 12 steps, towards 0.12 eV/Å. Atoms tagged 0 stayed where the potentials put them, and those tagged 2 moved as one body. The undoped stacks' and crystalline oxides' values were calculated beforehand in the DFT code, with the same PAW files. A threshold shift is the vacuum step of a blank, which is the same stack with a layer of HfO₂, less this stack's.", "check_against_measurements": "This method missed its check: for six elements, differences between mean shifts were 0.32 V off, where 0.25 was allowed and predicting no change gives 0.44. That supports a large change's direction, and not its size. The other quantities are unchecked. No measured shift was compared for Be.", "limits": "There is no silicon channel, gate metal or fixed charge, and the layer was put at the interface by hand. The potentials have no explicit long-range electrostatics. PET-MAD's energies favour large dipoles more than r²SCAN's do, so it probably exaggerates differences between layers. The slab's free faces can set its gap. The melt's height is fixed by an assumed volume for each oxide, which the added thickness mostly repeats.", "note": "This is one small glass. Its step scatters from glass to glass by 0.6 to 1.2 V, depending on the layer, so only the mean of many is a prediction. A state's shares are as the DFT code divides it among the atoms, and another division would give other shares.", "zero_of_the_shifts": "The blank only adds HfO₂ to HfO₂, which should shift nothing, yet its vacuum step lies 0.26 ± 0.05 V from that of the stack with no layer, for an unknown cause. So the zero of these shifts is unsure by about that much, and those from the blank were mostly more negative than the measured ones.", "threshold_shift_of_all_cells_V": {"mean": 0.172, "standard_error": 0.075, "cells": 128, "mean_from_the_stack_with_no_layer": 0.437}, "r2SCAN": {"vacuum_step_hafnia_less_silica_eV": -2.327, "slab_gap_eV": 3.717, "highest_filled_state_shares": {"Si": 0.03, "O": 0.95, "Hf": 0.0, "Be": 0.02, "Ta": 0.0}, "lowest_empty_state_shares": {"Si": 0.0, "O": 0.33, "Hf": 0.18, "Be": 0.0, "Ta": 0.48}, "threshold_shift_V": 0.8, "largest_force_left_eV_per_angstrom": 0.115, "dopants": {"Be": {"effective_coordination_number": 3.39, "oxygen_bond_angstrom": 1.59, "share_of_its_oxygens_on_Si": 0.35, "share_of_its_oxygens_on_Hf": 0.65}, "Ta": {"effective_coordination_number": 5.34, "oxygen_bond_angstrom": 1.961, "share_of_its_oxygens_on_Si": 0.0, "share_of_its_oxygens_on_Hf": 0.92}}, "Si_O_Si_bridges": 43, "oxygens_on_one_Si": 10, "O_O_bonds": 0}, "structure_from_the_learned_potentials": {"cell_angstrom": [10.5, 10.5, 28.0], "elements": "Si Si O O Si O Si O Si Si O O O O O O Si O O Si O O Si O O O O O Si O O O O Si O O Si Si O O Si O Si Si O O Si Si O O O O O O Si O O O O O O O Si O O Si O Si Si O O Si O O O Hf Hf O Hf Hf O Hf Hf O O O O O O Hf O O O O O O O O O Hf Hf O O O Hf Hf O O O Hf O O O O Hf O Hf O O Hf Hf O Hf Hf Hf Hf O O O O O Hf O Hf O O O O O Hf O O O Hf Be O O Be O Be O O O O Be O Ta O O Ta Be O Be", "tags": "1010111100011110001000011011000000011001111000111010100111000110000100011122122211121221221112212221211211121222212111221211212111222211212111221111111111111111111", "positions_angstrom": [[10.254, 3.443, 12.073], [3.743, 7.962, 6.087], [10.202, 6.712, 12.682], [6.683, 7.696, 7.982], [9.142, 6.146, 11.634], [1.187, 7.818, 9.418], [7.961, 9.824, 10.692], [2.71, 5.625, 9.143], [7.82, 4.75, 7.14], [2.595, 2.684, 7.416], [5.491, 1.182, 6.253], [5.394, 0.669, 13.388], [4.017, 2.513, 12.152], [8.222, 0.778, 11.321], [6.788, 9.776, 9.585], [7.615, 5.301, 8.658], [2.109, 6.927, 8.396], [10.08, 1.79, 8.252], [6.109, 6.898, 10.36], [6.416, 6.373, 8.866], [4.412, 10.348, 8.215], [3.906, 3.559, 7.735], [4.159, 0.345, 6.679], [0.039, 0.304, 12.973], [7.46, 8.795, 11.838], [9.396, 4.462, 6.976], [5.225, 4.7, 12.702], [4.76, 0.407, 10.778], [6.806, 7.455, 6.37], [1.114, 6.364, 7.264], [6.284, 1.548, 8.749], [2.072, 2.208, 8.852], [2.573, 7.153, 5.234], [4.028, 4.717, 8.856], [5.128, 5.672, 8.203], [0.403, 2.712, 10.778], [10.073, 8.089, 9.489], [6.64, 1.864, 7.184], [7.368, 5.939, 6.114], [0.733, 3.914, 13.272], [1.287, 10.361, 12.01], [9.468, 4.632, 11.338], [0.881, 7.612, 13.294], [9.496, 8.738, 6.442], [3.752, 9.564, 5.786], [1.523, 3.654, 6.743], [4.268, 0.912, 12.27], [0.71, 1.7, 9.561], [4.534, 4.149, 10.238], [0.493, 5.216, 5.047], [7.671, 6.286, 12.292], [6.892, 3.44, 6.907], [9.018, 2.548, 12.63], [9.544, 8.254, 8.003], [1.056, 6.641, 5.672], [9.294, 6.884, 10.212], [9.452, 9.394, 10.217], [1.08, 0.334, 10.423], [3.296, 7.754, 7.651], [2.926, 1.389, 6.525], [8.011, 1.134, 6.786], [2.77, 0.308, 12.524], [5.134, 3.54, 11.593], [10.473, 7.84, 5.489], [5.292, 7.533, 5.754], [9.605, 1.288, 6.758], [10.063, 10.273, 6.377], [5.508, 0.26, 9.366], [0.107, 3.94, 6.039], [7.954, 8.522, 5.9], [10.096, 2.412, 5.65], [6.6, 7.424, 11.818], [8.52, 5.812, 18.924], [0.557, 8.251, 17.182], [1.872, 4.007, 21.136], [8.591, 0.506, 22.518], [9.099, 9.677, 15.002], [4.59, 7.511, 20.943], [3.345, 0.508, 22.528], [6.006, 2.257, 21.418], [7.622, 4.045, 17.409], [4.455, 0.457, 18.812], [1.569, 2.591, 17.589], [9.842, 4.01, 20.932], [2.418, 3.078, 15.8], [9.841, 0.509, 20.936], [4.641, 2.261, 22.894], [5.771, 9.272, 19.253], [4.59, 0.511, 20.94], [0.758, 5.758, 21.418], [8.928, 0.014, 16.791], [4.99, 3.387, 16.984], [7.484, 8.796, 15.538], [9.839, 7.509, 20.933], [1.871, 7.51, 21.138], [6.036, 0.497, 17.426], [9.889, 2.26, 22.892], [7.449, 9.259, 22.942], [7.448, 5.754, 22.947], [5.21, 5.963, 14.077], [6.005, 9.258, 21.42], [0.578, 9.286, 19.355], [8.314, 1.957, 18.501], [2.198, 2.258, 22.953], [4.278, 3.872, 18.899], [4.58, 7.579, 18.867], [6.135, 7.517, 17.48], [2.199, 9.258, 22.952], [6.716, 5.669, 15.237], [3.343, 7.508, 22.53], [7.12, 0.508, 21.126], [4.591, 4.015, 20.942], [1.87, 0.508, 21.14], [0.301, 2.272, 19.332], [0.758, 2.258, 21.422], [0.995, 0.548, 17.531], [9.824, 7.415, 18.761], [3.23, 9.308, 19.424], [9.89, 9.254, 22.892], [8.594, 7.504, 22.519], [9.274, 3.826, 18.792], [7.447, 2.255, 22.941], [7.164, 9.34, 17.448], [9.78, 0.434, 18.703], [0.757, 9.257, 21.421], [1.751, 4.864, 14.719], [7.121, 4.008, 21.128], [5.701, 2.307, 19.217], [2.868, 7.327, 17.848], [10.432, 3.672, 17.256], [7.117, 7.506, 21.134], [3.343, 4.008, 22.529], [9.889, 5.755, 22.889], [8.594, 4.005, 22.517], [3.766, 5.023, 15.142], [8.554, 9.143, 18.875], [4.64, 5.759, 22.904], [3.156, 2.071, 18.825], [2.197, 5.758, 22.949], [7.442, 6.033, 17.005], [0.731, 6.01, 19.131], [1.062, 5.922, 16.241], [4.642, 9.26, 22.898], [6.003, 5.756, 21.425], [9.127, 0.957, 12.752], [6.562, 2.917, 11.362], [3.447, 10.226, 17.134], [3.84, 3.705, 15.951], [0.116, 8.202, 14.666], [0.137, 7.229, 16.062], [5.413, 7.53, 12.891], [2.066, 6.602, 13.724], [2.591, 4.511, 18.082], [5.268, 5.679, 19.189], [1.782, 5.902, 17.824], [6.802, 1.991, 15.438], [6.695, 2.36, 17.201], [1.312, 8.73, 12.22], [9.125, 6.984, 16.736], [2.032, 9.256, 17.912], [6.654, 0.994, 14.163], [8.121, 0.436, 13.891], [7.824, 2.252, 11.604]]}, "structure_after_r2SCAN": {"cell_angstrom": [10.5, 10.5, 28.0], "elements": "Si Si O O Si O Si O Si Si O O O O O O Si O O Si O O Si O O O O O Si O O O O Si O O Si Si O O Si O Si Si O O Si Si O O O O O O Si O O O O O O O Si O O Si O Si Si O O Si O O O Hf Hf O Hf Hf O Hf Hf O O O O O O Hf O O O O O O O O O Hf Hf O O O Hf Hf O O O Hf O O O O Hf O Hf O O Hf Hf O Hf Hf Hf Hf O O O O O Hf O Hf O O O O O Hf O O O Hf Be O O Be O Be O O O O Be O Ta O O Ta Be O Be", "tags": "1010111100011110001000011011000000011001111000111010100111000110000100011122122211121221221112212221211211121222212111221211212111222211212111221111111111111111111", "positions_angstrom": [[10.209, 3.417, 12.008], [3.743, 7.962, 6.087], [10.394, 6.55, 12.485], [6.683, 7.696, 7.982], [9.164, 6.102, 11.566], [1.196, 7.822, 9.418], [7.969, 9.829, 10.639], [2.717, 5.631, 9.158], [7.82, 4.75, 7.14], [2.595, 2.684, 7.416], [5.491, 1.182, 6.253], [5.316, 0.544, 13.368], [4.032, 2.517, 12.223], [8.265, 0.802, 11.206], [6.768, 9.769, 9.567], [7.615, 5.301, 8.658], [2.109, 6.927, 8.396], [10.08, 1.79, 8.252], [6.158, 6.888, 10.376], [6.416, 6.373, 8.866], [4.412, 10.348, 8.215], [3.906, 3.559, 7.735], [4.159, 0.345, 6.679], [-0.011, 0.171, 12.935], [7.472, 8.845, 11.82], [9.396, 4.462, 6.976], [5.192, 4.786, 12.591], [4.721, 0.441, 10.752], [6.806, 7.455, 6.37], [1.114, 6.364, 7.264], [6.284, 1.548, 8.749], [2.072, 2.208, 8.852], [2.573, 7.153, 5.234], [4.028, 4.717, 8.856], [5.128, 5.672, 8.203], [0.367, 2.71, 10.72], [10.082, 8.06, 9.472], [6.64, 1.864, 7.184], [7.368, 5.939, 6.114], [0.738, 3.897, 13.148], [1.27, 10.317, 11.962], [9.314, 4.549, 11.304], [0.966, 7.525, 13.167], [9.496, 8.738, 6.442], [3.752, 9.564, 5.786], [1.523, 3.654, 6.743], [4.225, 0.898, 12.253], [0.704, 1.689, 9.528], [4.528, 4.068, 10.206], [0.493, 5.216, 5.047], [7.764, 6.379, 12.325], [6.892, 3.44, 6.907], [9.037, 2.488, 12.634], [9.544, 8.254, 8.003], [1.056, 6.641, 5.672], [9.302, 6.828, 10.144], [9.46, 9.349, 10.224], [1.054, 0.326, 10.399], [3.296, 7.754, 7.651], [2.926, 1.389, 6.525], [8.011, 1.134, 6.786], [2.712, 0.335, 12.501], [5.126, 3.529, 11.588], [10.473, 7.84, 5.489], [5.292, 7.533, 5.754], [9.605, 1.288, 6.758], [10.063, 10.273, 6.377], [5.498, 0.268, 9.358], [0.107, 3.94, 6.039], [7.954, 8.522, 5.9], [10.096, 2.412, 5.65], [6.642, 7.455, 11.82], [8.446, 5.676, 18.748], [0.471, 8.117, 16.991], [1.781, 3.852, 20.918], [8.501, 0.35, 22.3], [9.084, 9.573, 14.772], [4.499, 7.356, 20.724], [3.254, 0.353, 22.309], [5.915, 2.102, 21.199], [7.574, 3.904, 17.247], [4.392, 0.302, 18.588], [1.516, 2.435, 17.348], [9.752, 3.855, 20.713], [2.396, 2.949, 15.593], [9.75, 0.354, 20.717], [4.55, 2.106, 22.676], [5.696, 9.124, 19.039], [4.5, 0.356, 20.721], [0.668, 5.603, 21.199], [8.886, -0.111, 16.574], [4.941, 3.224, 16.789], [7.47, 8.672, 15.306], [9.749, 7.354, 20.714], [1.78, 7.355, 20.919], [5.982, 0.356, 17.213], [9.798, 2.105, 22.673], [7.358, 9.104, 22.723], [7.357, 5.598, 22.728], [5.121, 5.994, 14.003], [5.915, 9.103, 21.201], [0.513, 9.147, 19.144], [8.266, 1.807, 18.309], [2.107, 2.103, 22.735], [4.208, 3.717, 18.681], [4.525, 7.43, 18.641], [6.052, 7.396, 17.242], [2.108, 9.103, 22.734], [6.634, 5.533, 15.091], [3.252, 7.353, 22.311], [7.03, 0.352, 20.908], [4.5, 3.86, 20.724], [1.78, 0.353, 20.921], [0.247, 2.12, 19.11], [0.667, 2.102, 21.203], [0.954, 0.392, 17.309], [9.745, 7.266, 18.55], [3.146, 9.17, 19.236], [9.799, 9.099, 22.674], [8.504, 7.349, 22.3], [9.232, 3.684, 18.574], [7.356, 2.1, 22.722], [7.112, 9.204, 17.195], [9.729, 0.284, 18.468], [0.666, 9.102, 21.202], [1.765, 4.791, 14.584], [7.03, 3.853, 20.909], [5.63, 2.143, 19.019], [2.8, 7.173, 17.654], [10.382, 3.523, 17.036], [7.026, 7.351, 20.916], [3.252, 3.852, 22.31], [9.799, 5.6, 22.67], [8.503, 3.85, 22.298], [3.751, 4.931, 15.059], [8.492, 8.987, 18.636], [4.55, 5.604, 22.685], [3.095, 1.918, 18.592], [2.107, 5.603, 22.73], [7.36, 5.881, 16.844], [0.654, 5.846, 18.931], [0.996, 5.804, 16.08], [4.552, 9.105, 22.68], [5.913, 5.6, 21.207], [9.118, 0.903, 12.664], [6.552, 2.886, 11.426], [3.417, 10.023, 16.925], [3.82, 3.565, 15.75], [0.09, 8.062, 14.492], [0.05, 7.093, 15.874], [5.442, 7.581, 12.874], [2.186, 6.571, 13.652], [2.523, 4.364, 17.889], [5.226, 5.531, 18.96], [1.704, 5.742, 17.632], [6.803, 1.894, 15.269], [6.657, 2.222, 17.026], [1.377, 8.689, 12.141], [9.048, 6.812, 16.538], [1.979, 9.089, 17.711], [6.619, 0.892, 14.033], [8.072, 0.357, 13.739], [7.838, 2.246, 11.586]]}, "run_times": ["melt and quench of 2 cells with the learned potential PET-MAD, 64 runs (163 atoms): 3,108 to 7,064 s each on 4 vCPUs (AMD EPYC).", "r²SCAN relaxation, 128 runs (163 atoms): 104 to 1,560 s each on 16 vCPUs (AMD EPYC, Intel Xeon).", "HSE06 single point, 4 runs (163 atoms): 369 to 661 s each on 16 vCPUs (AMD EPYC, Intel Xeon)."]}